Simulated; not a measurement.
{"series": "Ions by the loss of NEtMe from Te(NEtMe)X, in the gas", "what_changes": "the ligand X", "about": "These values are gathered from the members' own records, and the series may have further members that aren't given here. A pair of members is compared in the methods that have both. The methods disagree on it if two put it in opposite orders, each by more than any stated margin, and it's otherwise too close to tell if one is within that margin. Signs are counted likewise. A percentage is null where the mean size is within the margin. Agreement between methods doesn't show that they're right.", "quantities": [{"quantity": "the threshold at 0 K of dissociative attachment, with the electron on what is lost, in eV", "methods_and_checks": ["A threshold is the least energy that an electron has to bring for the parts at rest, with no barrier or resonance calculated, and a negative one means that the step gives out energy. Single points in PySCF, in a triple-zeta basis with diffuse functions (quadruple zeta for CCSD(T)), on ωB97X-D3(BJ) structures, with a shared spin–orbit shift and, unless the value is vertical, zero-point energy. A member may never have been made. Each ion has the lowest form that any start reached. Other isomers weren't searched for, and may lie lower. Thresholds of attachment aren't checked against measurements."], "members": [{"member": "e⁻ + TeH(NEtMe) → TeH + NEtMe⁻ (X = H)", "ωB97M-V": 1.03, "PBE0-D3(BJ)": 1.08, "r²SCAN-D4": 0.92, "B2GP-PLYP-D3(BJ)": 1.08, "CCSD(T)": 1.06}, {"member": "e⁻ + TeCl(NEtMe) → TeCl + NEtMe⁻ (X = Cl)", "ωB97M-V": 1.33, "PBE0-D3(BJ)": 1.4, "r²SCAN-D4": 1.27, "B2GP-PLYP-D3(BJ)": 1.43, "CCSD(T)": 1.4}, {"member": "e⁻ + Te(NH2)(NEtMe) → Te(NH2) + NEtMe⁻ (X = NH2, amido)", "ωB97M-V": 1.23, "PBE0-D3(BJ)": 1.25, "r²SCAN-D4": 1.09, "B2GP-PLYP-D3(BJ)": 1.28, "CCSD(T)": 1.29}, {"member": "e⁻ + Te(NHMe)(NEtMe) → Te(NHMe) + NEtMe⁻ (X = NHMe, methylamido)", "ωB97M-V": 1.19, "PBE0-D3(BJ)": 1.19, "r²SCAN-D4": 1.02, "B2GP-PLYP-D3(BJ)": 1.22, "CCSD(T)": 1.26}, {"member": "e⁻ + Te(NEtMe)2 → Te(NEtMe) + NEtMe⁻ (X = NEtMe, ethylmethylamido)", "ωB97M-V": 1.14, "PBE0-D3(BJ)": 1.13, "r²SCAN-D4": 0.94, "B2GP-PLYP-D3(BJ)": 1.15, "CCSD(T)": 1.2}], "agreement": {"margin": 0.05, "all methods": {"on_each_member's_sign": {"agree": 5, "disagree": 0}, "on_each_pair's_order": {"agree": 7, "disagree": 0, "too_close_to_tell": 3}}, "PBE0-D3(BJ) against ωB97M-V": {"on_each_member's_sign": {"agree": 5, "disagree": 0}, "on_each_pair's_order": {"agree": 7, "disagree": 0, "too_close_to_tell": 3}, "mean_difference": 0.026, "mean_absolute_difference_as_percent_of_the_mean_size": 2.5, "mean_absolute_difference_in_changes_between_members_as_percent_of_their_mean_size": 30.4}, "r²SCAN-D4 against ωB97M-V": {"on_each_member's_sign": {"agree": 5, "disagree": 0}, "on_each_pair's_order": {"agree": 7, "disagree": 0, "too_close_to_tell": 3}, "mean_difference": -0.136, "mean_absolute_difference_as_percent_of_the_mean_size": 11.5, "mean_absolute_difference_in_changes_between_members_as_percent_of_their_mean_size": 49.3}, "B2GP-PLYP-D3(BJ) against ωB97M-V": {"on_each_member's_sign": {"agree": 5, "disagree": 0}, "on_each_pair's_order": {"agree": 8, "disagree": 0, "too_close_to_tell": 2}, "mean_difference": 0.048, "mean_absolute_difference_as_percent_of_the_mean_size": 4.1, "mean_absolute_difference_in_changes_between_members_as_percent_of_their_mean_size": 29.0}, "CCSD(T) against ωB97M-V": {"on_each_member's_sign": {"agree": 5, "disagree": 0}, "on_each_pair's_order": {"agree": 8, "disagree": 0, "too_close_to_tell": 2}, "mean_difference": 0.058, "mean_absolute_difference_as_percent_of_the_mean_size": 4.9, "mean_absolute_difference_in_changes_between_members_as_percent_of_their_mean_size": 13.0}}}, {"quantity": "the threshold at 0 K of dissociative ionisation, in eV", "methods_and_checks": ["A threshold is the least energy that an electron has to bring for the parts at rest, with no barrier or resonance calculated, and a negative one means that the step gives out energy. Single points in PySCF, in a triple-zeta basis with diffuse functions (quadruple zeta for CCSD(T)), on ωB97X-D3(BJ) structures, with a shared spin–orbit shift and, unless the value is vertical, zero-point energy. A member may never have been made. Each ion has the lowest form that any start reached. Other isomers weren't searched for, and may lie lower. The check that follows covers only the members that are marked as within it. On 16 measured thresholds of dissociative ionisation (of halomethanes, three hydrides and three carbonyls), ωB97M-V is off by a mean of 0.25 eV (2.1%), which passes the limit of 3% that was set beforehand, as do its trends."], "members": [{"member": "e⁻ + TeH(NEtMe) → TeH⁺ + NEtMe + 2 e⁻ (X = H)", "ωB97M-V": 10.66, "PBE0-D3(BJ)": 10.63, "r²SCAN-D4": 10.48, "B2GP-PLYP-D3(BJ)": 10.64, "CCSD(T)": 10.69}, {"member": "e⁻ + TeCl(NEtMe) → TeCl⁺ + NEtMe + 2 e⁻ (X = Cl)", "ωB97M-V": 10.79, "PBE0-D3(BJ)": 10.73, "r²SCAN-D4": 10.56, "B2GP-PLYP-D3(BJ)": 10.81, "CCSD(T)": 10.87}, {"member": "e⁻ + Te(NH2)(NEtMe) → Te(NH2)⁺ + NEtMe + 2 e⁻ (X = NH2, amido)", "note": "The methods disagree on the spin of Te(NH2)⁺: the singlet is lower in ωB97M-V, by up to 0.02 eV. The relaxed Te(NH2)⁺ is taken as the triplet in every method.", "ωB97M-V": 9.95, "PBE0-D3(BJ)": 9.85, "r²SCAN-D4": 9.67, "B2GP-PLYP-D3(BJ)": 9.93, "CCSD(T)": 10.05}, {"member": "e⁻ + Te(NHMe)(NEtMe) → Te(NHMe)⁺ + NEtMe + 2 e⁻ (X = NHMe, methylamido)", "note": "The triplet of Te(NHMe)⁺ lies too close to its singlet to be sure of its spin. In ωB97M-V, Te(NHMe)⁺ is a mixture of spins (⟨S²⟩ is 0.38, against 0.00 for a pure singlet), and no energy is corrected for that.", "ωB97M-V": 9.53, "PBE0-D3(BJ)": 9.44, "r²SCAN-D4": 9.25, "B2GP-PLYP-D3(BJ)": 9.5, "CCSD(T)": 9.55}, {"member": "e⁻ + Te(NEtMe)2 → Te(NEtMe)⁺ + NEtMe + 2 e⁻ (X = NEtMe, ethylmethylamido)", "note": "The triplet of Te(NEtMe)⁺ lies too close to its singlet to be sure of its spin. In ωB97M-V, Te(NEtMe)⁺ is a mixture of spins (⟨S²⟩ is 0.25, against 0.00 for a pure singlet), and no energy is corrected for that.", "ωB97M-V": 9.11, "PBE0-D3(BJ)": 8.99, "r²SCAN-D4": 8.76, "B2GP-PLYP-D3(BJ)": 9.03, "CCSD(T)": 9.09}], "agreement": {"margin": 0.05, "all methods": {"on_each_member's_sign": {"agree": 5, "disagree": 0}, "on_each_pair's_order": {"agree": 10, "disagree": 0}}, "PBE0-D3(BJ) against ωB97M-V": {"on_each_member's_sign": {"agree": 5, "disagree": 0}, "on_each_pair's_order": {"agree": 10, "disagree": 0}, "mean_difference": -0.08, "mean_absolute_difference_as_percent_of_the_mean_size": 0.8, "mean_absolute_difference_in_changes_between_members_as_percent_of_their_mean_size": 4.9}, "r²SCAN-D4 against ωB97M-V": {"on_each_member's_sign": {"agree": 5, "disagree": 0}, "on_each_pair's_order": {"agree": 10, "disagree": 0}, "mean_difference": -0.264, "mean_absolute_difference_as_percent_of_the_mean_size": 2.6, "mean_absolute_difference_in_changes_between_members_as_percent_of_their_mean_size": 8.7}, "B2GP-PLYP-D3(BJ) against ωB97M-V": {"on_each_member's_sign": {"agree": 5, "disagree": 0}, "on_each_pair's_order": {"agree": 10, "disagree": 0}, "mean_difference": -0.026, "mean_absolute_difference_as_percent_of_the_mean_size": 0.3, "mean_absolute_difference_in_changes_between_members_as_percent_of_their_mean_size": 4.7}, "CCSD(T) against ωB97M-V": {"on_each_member's_sign": {"agree": 5, "disagree": 0}, "on_each_pair's_order": {"agree": 10, "disagree": 0}, "mean_difference": 0.042, "mean_absolute_difference_as_percent_of_the_mean_size": 0.5, "mean_absolute_difference_in_changes_between_members_as_percent_of_their_mean_size": 6.7}}}, {"quantity": "the threshold at 0 K of dissociative attachment, with the electron on what remains, in eV", "methods_and_checks": ["A threshold is the least energy that an electron has to bring for the parts at rest, with no barrier or resonance calculated, and a negative one means that the step gives out energy. Single points in PySCF, in a triple-zeta basis with diffuse functions (quadruple zeta for CCSD(T)), on ωB97X-D3(BJ) structures, with a shared spin–orbit shift and, unless the value is vertical, zero-point energy. A member may never have been made. Each ion has the lowest form that any start reached. Other isomers weren't searched for, and may lie lower. Thresholds of attachment aren't checked against measurements."], "members": [{"member": "e⁻ + TeH(NEtMe) → TeH⁻ + NEtMe (X = H)", "ωB97M-V": -0.38, "PBE0-D3(BJ)": -0.41, "r²SCAN-D4": -0.57, "B2GP-PLYP-D3(BJ)": -0.29, "CCSD(T)": -0.31}, {"member": "e⁻ + TeCl(NEtMe) → TeCl⁻ + NEtMe (X = Cl)", "ωB97M-V": -0.4, "PBE0-D3(BJ)": -0.37, "r²SCAN-D4": -0.46, "B2GP-PLYP-D3(BJ)": -0.27, "CCSD(T)": -0.3}, {"member": "e⁻ + Te(NH2)(NEtMe) → Te(NH2)⁻ + NEtMe (X = NH2, amido)", "ωB97M-V": 0.25, "PBE0-D3(BJ)": 0.23, "r²SCAN-D4": 0.09, "B2GP-PLYP-D3(BJ)": 0.34, "CCSD(T)": 0.31}, {"member": "e⁻ + Te(NHMe)(NEtMe) → Te(NHMe)⁻ + NEtMe (X = NHMe, methylamido)", "ωB97M-V": 0.2, "PBE0-D3(BJ)": 0.19, "r²SCAN-D4": 0.03, "B2GP-PLYP-D3(BJ)": 0.29, "CCSD(T)": 0.27}, {"member": "e⁻ + Te(NEtMe)2 → Te(NEtMe)⁻ + NEtMe (X = NEtMe, ethylmethylamido)", "ωB97M-V": 0.06, "PBE0-D3(BJ)": 0.06, "r²SCAN-D4": -0.11, "B2GP-PLYP-D3(BJ)": 0.15, "CCSD(T)": 0.13}], "agreement": {"margin": 0.05, "all methods": {"on_each_member's_sign": {"agree": 3, "disagree": 1, "too_close_to_tell": 1}, "on_each_pair's_order": {"agree": 8, "disagree": 0, "too_close_to_tell": 2}}, "PBE0-D3(BJ) against ωB97M-V": {"on_each_member's_sign": {"agree": 5, "disagree": 0}, "on_each_pair's_order": {"agree": 8, "disagree": 0, "too_close_to_tell": 2}, "mean_difference": -0.006, "mean_absolute_difference_as_percent_of_the_mean_size": 7.0, "mean_absolute_difference_in_changes_between_members_as_percent_of_their_mean_size": 7.4}, "r²SCAN-D4 against ωB97M-V": {"on_each_member's_sign": {"agree": 3, "disagree": 1, "too_close_to_tell": 1}, "on_each_pair's_order": {"agree": 8, "disagree": 0, "too_close_to_tell": 2}, "mean_difference": -0.15, "mean_absolute_difference_as_percent_of_the_mean_size": 58.1, "mean_absolute_difference_in_changes_between_members_as_percent_of_their_mean_size": 14.4}, "B2GP-PLYP-D3(BJ) against ωB97M-V": {"on_each_member's_sign": {"agree": 5, "disagree": 0}, "on_each_pair's_order": {"agree": 8, "disagree": 0, "too_close_to_tell": 2}, "mean_difference": 0.098, "mean_absolute_difference_as_percent_of_the_mean_size": 38.0, "mean_absolute_difference_in_changes_between_members_as_percent_of_their_mean_size": 4.3}, "CCSD(T) against ωB97M-V": {"on_each_member's_sign": {"agree": 5, "disagree": 0}, "on_each_pair's_order": {"agree": 8, "disagree": 0, "too_close_to_tell": 2}, "mean_difference": 0.074, "mean_absolute_difference_as_percent_of_the_mean_size": 28.7, "mean_absolute_difference_in_changes_between_members_as_percent_of_their_mean_size": 4.3}}}]}